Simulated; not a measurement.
{"formula": "BaIn2P2", "space_group": "P2_1/m", "property": "surface energy and band edges", "of": {"face": "(0 0 1)", "termination": "Ba, with In at 0.08 Å beneath it as cut"}, "method": {"name": "r²SCAN+rVV10 on a slab, with HSE06 for the band edges that are marked so", "program": "dft", "known_error": "In our tests on ten faces, ionisation energies were on average 0.4 eV off in HSE06 and 0.8 in r²SCAN, and up to 1.1 and 1.7 too low (MgO), and seven faces' affinities 0.3 and 0.4 eV off on average, and up to 0.9 and 1.2; the surface energy is untested."}, "notes": ["The cut breaks 4.8 Ba–P (3.46 Å) and 4.8 In–P (2.63 Å) bonds per nm², for the two new faces together.", "The slab is bare and stoichiometric. A learned potential (PET-OMat) chose its cut and starting positions, from which r²SCAN+rVV10 relaxed it, with its middle held. A reconstruction may have been missed."], "caution": "Some of these results are doubtful; see the notes after them.", "structure": {"cell": {"a": 10.015, "b": 4.187, "c": 13.033, "beta": 95.31}, "sites": [["Ba", "2e", 0.0525, 0.25, 0.344], ["Ba", "2e", 0.66, 0.25, 0.9106], ["In", "2e", 0.0525, 0.25, 0.9041], ["In", "2e", 0.2724, 0.25, 0.7828], ["In", "2e", 0.4541, 0.25, 0.3365], ["In", "2e", 0.6872, 0.25, 0.467], ["P", "2e", 0.1079, 0.25, 0.1053], ["P", "2e", 0.1755, 0.25, 0.5888], ["P", "2e", 0.5773, 0.25, 0.1629], ["P", "2e", 0.7036, 0.25, 0.6669]], "relaxed_in": "r²SCAN+rVV10", "starting_structure": "a measured one from the Crystallography Open Database", "slab": {"atoms": 40, "thickness_A": 26.0, "surface_cell": {"a": 4.19, "b": 10.02, "gamma": 90.0}}}, "values": {"surface_energy_J_per_m2": 0.58, "ionisation_energy_eV": 3.53, "electron_affinity_eV": 2.84, "ionisation_energy_hse06_eV": 3.61, "electron_affinity_hse06_eV": 2.66, "gap_at_face_eV": 0.69, "tensile_surface_stress_averaged_over_directions_N_per_m": 0.6, "outer_atoms_move_out_from_slab_middle_A": {"Ba": -0.14}}, "ground_state": {"method": "r²SCAN+rVV10", "program": "dft", "energy_above_hull_meV_per_atom": 0, "magnetic_order": "none"}, "notes_on_the_results": {"notes": ["The surface stress isn't converged with thickness: a thinner slab gives 0.2 N/m.", "The remaining notes are on the crystal's structure and ground state.", "Learned potentials relaxed some other structures of this formula and put them higher, and DFT didn't calculate them, so one may still be lower.", "At its size, the gap in r²SCAN+rVV10 is typically 20 to 40% too narrow, by our tests, and can be under half the real one."]}, "run_times": {"this_property": ["The learned potential PET-OMat, first guess at the structure, which DFT may not use (20 atoms): 8 s on 4 vCPUs (Intel Xeon).", "The learned potential PET-OMat, screening and relaxations of candidate slabs, 3 runs (at most 128 atoms): from 68 s (1 face) to 5.4 min (13 faces) on 16 vCPUs (AMD EPYC), summing to 8.5 min.", "r²SCAN+rVV10 relaxation in a fixed cell, 6 runs (cell with vacuum): from 15 s (20 atoms, 18 k-points, 5 steps) to 80 s (60 atoms, 12 k-points, 6 steps) on 16 vCPUs (AMD EPYC), summing to 4.8 min.", "r²SCAN+rVV10 single point, 11 runs: from 10 s (20 atoms, 63 k-points) to 65 s (60 atoms, 14 k-points, cell with vacuum) on 16 vCPUs (AMD EPYC), summing to 4.8 min.", "r²SCAN+rVV10 single point (20 atoms, 8 k-points, cell with vacuum): 23 s on 4 vCPUs (AMD EPYC).", "r²SCAN+rVV10 single point with band energies, 5 runs: from 6 s (20 atoms, 36 k-points, bands at 1 k-point) to 92 s (60 atoms, 21 k-points, bands at 21 k-points, cell with vacuum) on 16 vCPUs (AMD EPYC), summing to 4.0 min.", "HSE06 single point with band energies (20 atoms, 30 k-points, bands at 4 k-points): 38 s on 32 vCPUs (AMD EPYC).", "HSE06 single point, 3 runs (8 k-points, cell with vacuum): from 7.4 min (20 atoms) to 2.5 h (40 atoms) on 16 vCPUs (AMD EPYC), summing to 3.7 h.", "Together these used 65 vCPU-hours.", "These runs were for 3 cuts of its faces together."]}}